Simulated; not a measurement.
{"formula": "K2EuP2S7", "space_group": "C2", "property": "electric field gradients and quadrupole couplings", "method": {"name": "r²SCAN+rVV10", "program": "dft", "known_error": "In our tests on 74 crystals, none a known magnet or with a U, 83 quadrupole couplings lay typically 10% from the measured ones, but small ones can be far off, and in four salts with nearly degenerate d orbitals Fe's Mössbauer splittings were mostly 1.6 to 3 times too large."}, "notes": ["The gradients are for atoms at rest. Vzz is the tensor's principal value of largest size. A coupling is the size of eQVzz/h, for the isotope's tabulated quadrupole moment Q (Stone, IAEA, INDC(NDS)-0833, 2021). A site's number counts its element's sites in the structure's order.", "Spin–orbit coupling is left out, which can move the gradients at and beside Eu. In our tests it moved some heavy elements' by next to nothing, and Bi's in Bi₂Se₃ by over half.", "The gradients are those of the magnetic state, whose order, uneven filling of the orbitals or slight distortion can give a site a gradient or an asymmetry that the structure's symmetry forbids. Where it makes a site's atoms differ, the largest is given. An NQR line leaves out the hyperfine field of that order, which would split it.", "The remaining notes are on the crystal's structure and ground state.", "r²SCAN can make the volume of a compound of divalent Eu 5% too small."], "caution": "Some of these results are doubtful; see the notes after them.", "structure": {"cell": {"a": 22.533, "b": 6.652, "c": 8.557, "beta": 77.36}, "sites": [["K", "4c", 0.0296, 0.0137, 0.2256], ["K", "4c", 0.1961, 0, 0.641], ["Eu", "4c", 0.1553, 0.5012, 0.0532], ["P", "4c", 0.0309, 0.5143, 0.8797], ["P", "4c", 0.2001, 0.0406, 0.2329], ["S", "4c", 0.0222, 0.5119, 0.2794], ["S", "4c", 0.0817, 0.263, 0.8821], ["S", "4c", 0.0821, 0.7641, 0.8855], ["S", "4c", 0.15, 0.7902, 0.3085], ["S", "4c", 0.1539, 0.2795, 0.3475], ["S", "4c", 0.2169, 0.5129, 0.713], ["S", "4c", 0.2131, 0.0923, 0.9911]], "relaxed_in": "r²SCAN+rVV10", "starting_structure": "a guess, made by putting other elements into another crystal's structure, and relaxing or resizing it with learned potentials"}, "values": {"sites": {"K1": {"Vzz_1e21_V_per_m2": 1.8, "asymmetry": 0.67, "Vzz_axis": "at 81° to its shortest bond (to S)", "isotope": "39K", "quadrupole_coupling_size_MHz": 2.62, "highest_NQR_line_MHz": 1.4}, "K2": {"Vzz_1e21_V_per_m2": 0.89, "asymmetry": 0.41, "Vzz_axis": "at 50° to its shortest bond (to S)", "isotope": "39K", "quadrupole_coupling_size_MHz": 1.3, "highest_NQR_line_MHz": 0.667}, "Eu": {"Vzz_1e21_V_per_m2": null}, "P1": {"Vzz_1e21_V_per_m2": 1.36, "asymmetry": 0.8}, "P2": {"Vzz_1e21_V_per_m2": 1.16, "asymmetry": 0.48}, "S1": {"Vzz_1e21_V_per_m2": 17.7, "asymmetry": 0.23, "isotope": "33S", "quadrupole_coupling_size_MHz": 29.7, "highest_NQR_line_MHz": 15.0}, "S2": {"Vzz_1e21_V_per_m2": 16.7, "asymmetry": 0.14, "isotope": "33S", "quadrupole_coupling_size_MHz": 28.0, "highest_NQR_line_MHz": 14.1}, "S3": {"Vzz_1e21_V_per_m2": 17.2, "asymmetry": 0.15, "isotope": "33S", "quadrupole_coupling_size_MHz": 28.8, "highest_NQR_line_MHz": 14.4}, "S4": {"Vzz_1e21_V_per_m2": 16.5, "asymmetry": 0.15, "isotope": "33S", "quadrupole_coupling_size_MHz": 27.6, "highest_NQR_line_MHz": 13.9}, "S5": {"Vzz_1e21_V_per_m2": 16.4, "asymmetry": 0.06, "isotope": "33S", "quadrupole_coupling_size_MHz": 27.5, "highest_NQR_line_MHz": 13.8}, "S6": {"Vzz_1e21_V_per_m2": 17.0, "asymmetry": 0.01, "isotope": "33S", "quadrupole_coupling_size_MHz": 28.5, "highest_NQR_line_MHz": 14.3}, "S7": {"Vzz_1e21_V_per_m2": 16.5, "asymmetry": 0.22, "isotope": "33S", "quadrupole_coupling_size_MHz": 27.7, "highest_NQR_line_MHz": 13.9}}}, "ground_state": {"method": "r²SCAN+rVV10", "program": "dft", "energy_above_hull_meV_per_atom": 13, "magnetic_order": "ferromagnetic", "kind_of_order_is_decided_in_this_method": false}, "notes_on_the_results": {"notes": ["In 10²¹ V/m², Vzz comes out as −7.01 (asymmetry 0.89) at Eu. That isn't given as a value, since the f shell isn't half full, and this calculation can't be relied on for which of its orbitals are filled.", "At P1, P2, S1, S2, S3, S4, S5, S6 and S7, a coarser mesh of k-points may change the gradient by up to a quarter, or by 0.04 × 10²¹ V/m² where it is small.", "Where the asymmetry is near 1, Vzz's sign and axis say little.", "The remaining notes are on the crystal's structure and ground state.", "The crystal's relaxation moved far from the starting structure.", "The magnetic order is undecided, since the lowest states are too close to rank with confidence.", "The ground state's Fermi level lies about 0.3 eV below a gap of about 2.5 eV, with 2 holes between them for every 24 atoms. r²SCAN puts europium's filled 4f states too high, which often closes a gap, and then makes its magnetic order unreliable. In that functional the crystal's electrons nearly fill whole bands, so the real one may well be a semiconductor.", "r²SCAN+rVV10 can choose the wrong magnetic order in a metal."]}, "run_times": {"this_property": ["r²SCAN+rVV10 single point with electric field gradients, 2 runs (24 atoms, spin-polarised): 6.3 min (162 k-points) and 9.8 min (360 k-points) on 16 vCPUs (Intel Xeon)."]}}